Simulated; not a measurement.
{"formula": "Cu2HfGe", "space_group": "Cmcm", "property": "plasma frequency and Fermi velocity", "method": {"name": "r²SCAN", "program": "The DFT code and BoltzTraP2 26.3.1", "known_error": "In our tests on 28 metals, its plasma frequencies missed the measured ones by 13% in the median and were mostly too high, most of all in the magnets Fe and FeSn, at 1.7 and 2.6 times the measured."}, "notes": ["BoltzTraP2 interpolated the bands from 308 irreducible k-points. The sums over the Fermi surface are at 300 K, without spin–orbit coupling. The plasma frequency is Drude's, unscreened. All electrons are taken to have one mean free path λ, which isn't calculated. Correlations that make electrons heavier are left out."], "structure": {"cell": {"a": 3.941, "b": 9.488, "c": 6.337}, "sites": [["Cu", "8f", 0, 0.1232, 0.0541], ["Hf", "4c", 0, 0.4199, 0.25], ["Ge", "4c", 0, 0.7081, 0.25]], "relaxed_in": "r²SCAN", "starting_structure": "a calculated one from the Alexandria database"}, "values": {"plasma_frequency_eV": 3.43, "rms_fermi_velocity_1e5_m_per_s": 4.58, "resistivity_times_mean_free_path_1e-16_ohm_m2": 21.1, "lowest_plasma_frequency_eV": 2.93, "highest_plasma_frequency_eV": 3.84, "resistivity_times_mean_free_path_along_best_axis_1e-16_ohm_m2": 17.8, "resistivity_times_mean_free_path_along_worst_axis_1e-16_ohm_m2": 25.6}, "ground_state": {"method": "r²SCAN", "program": "dft", "energy_above_hull_meV_per_atom": 93, "magnetic_order": "none"}, "notes_on_the_results": {"notes": ["The plasma frequency is 3.84 eV along a, 3.46 along c and 2.93 along b, with a root mean square of 3.43. On their own k-mesh, these sums have 0.32 states per eV and atom at the Fermi level.", "The resistivity times λ is 17.8 × 10⁻¹⁶ Ω m² along a, 21.1 along c and 25.6 along b, with a harmonic mean of 21.1."]}, "run_times": {"this_property": ["r²SCAN single point with band energies (8 atoms, 360 k-points, bands at 120 k-points): 50 s on 4 vCPUs (Intel Xeon).", "r²SCAN single point with band energies, 2 runs (8 atoms, 360 k-points): 15 s (bands at 308 k-points) and 15 s (bands at 320 k-points) on 16 vCPUs (Intel Xeon).", "BoltzTraP2, band interpolation and Boltzmann transport, 2 runs (8 atoms, 5 bands): 4 s (120 irreducible k-points) and 4 s (308 irreducible k-points) on 4 vCPUs (Intel Xeon).", "Together these used 12 vCPU-minutes."]}}